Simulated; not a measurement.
{"material": "amorphous SiO₂/largely crystalline HfO₂ with an oxide layer of 75% Li and 25% Mo", "family": "dipole layers between amorphous silica and largely crystalline hafnia", "design": {"dopant": "Mo", "codopant": "Li", "share": 75}, "added_cations_1e14_per_cm2": {"Li": 5.44, "Mo": 1.81}, "method": "Learned potentials made this structure. NEP89 quenched the two films, and PET-MAD relaxed them, and then, with every mass set to 25 u, melted the middle of the stack at 5000 K, held it at 3200 K for 4.5 ps, cooled it to 1400 K in 9 ps and then to 100 K, and relaxed it. r²SCAN at 500 eV (PAW, Γ point, dipole correction) then relaxed it for up to 12 steps, towards 0.12 eV/Å. Atoms tagged 0 stayed where the potentials put them, and those tagged 2 moved as one body. The undoped stacks' and crystalline oxides' values were calculated beforehand in the DFT code, with the same PAW files. A threshold shift is the vacuum step of a blank, which is the same stack with a layer of HfO₂, less this stack's.", "check_against_measurements": "This method missed its check: for six elements, differences between mean shifts were 0.32 V off, where 0.25 was allowed and predicting no change gives 0.44. That supports a large change's direction, and not its size. The other quantities are unchecked. No measured shift was compared for Li. No measured shift was compared for Mo.", "limits": "There is no silicon channel, gate metal or fixed charge, and the layer was put at the interface by hand. The potentials have no explicit long-range electrostatics. PET-MAD's energies favour large dipoles more than r²SCAN's do, so it probably exaggerates differences between layers. The slab's free faces can set its gap. The melt's height is fixed by an assumed volume for each oxide, which the added thickness mostly repeats.", "note": "This is one small glass. Its step scatters from glass to glass by 0.6 to 1.2 V, depending on the layer, so only the mean of many is a prediction. A state's shares are as the DFT code divides it among the atoms, and another division would give other shares.", "zero_of_the_shifts": "The blank only adds HfO₂ to HfO₂, which should shift nothing, yet its vacuum step lies 0.26 ± 0.05 V from that of the stack with no layer, for an unknown cause. So the zero of these shifts is unsure by about that much, and those from the blank were mostly more negative than the measured ones.", "threshold_shift_of_all_cells_V": {"mean": -0.818, "standard_error": 0.082, "cells": 128, "mean_from_the_stack_with_no_layer": -0.553}, "r2SCAN": {"vacuum_step_hafnia_less_silica_eV": -2.232, "slab_gap_eV": 1.245, "highest_filled_state_shares": {"O": 0.91, "Si": 0.04, "Hf": 0.0, "Mo": 0.0, "Li": 0.04}, "lowest_empty_state_shares": {"O": 0.37, "Si": 0.0, "Hf": 0.04, "Mo": 0.58, "Li": 0.0}, "threshold_shift_V": 1.264, "largest_force_left_eV_per_angstrom": 0.252, "dopants": {"Li": {"effective_coordination_number": 3.37, "oxygen_bond_angstrom": 1.964, "share_of_its_oxygens_on_Si": 0.7, "share_of_its_oxygens_on_Hf": 0.45}, "Mo": {"effective_coordination_number": 3.92, "oxygen_bond_angstrom": 1.794, "share_of_its_oxygens_on_Si": 0.11, "share_of_its_oxygens_on_Hf": 0.78}}, "Si_O_Si_bridges": 43, "oxygens_on_one_Si": 10, "O_O_bonds": 0}, "structure_from_the_learned_potentials": {"cell_angstrom": [10.5, 10.5, 28.0], "elements": "O O O Si O O Si O O Si Si Si O O Si Si O Si O Si O Si Si Si O O Si O Si O O O Si Si O O Si O O Si O O Si O O O O O O O O O O Si O Si Si O O Si O O O O O O O O Si O O O O Hf Hf O O O O O O O O Hf Hf O O Hf O O O Hf O O O O Hf Hf O O O O Hf O Hf O O O Hf O Hf Hf O O O O O Hf Hf Hf O O O Hf Hf O O Hf O Hf O O O Hf O Hf O O O O Hf O Hf O O O Mo Li Li Li O O O O Li Li Mo Li O O O", "tags": "01101111001111000100001000001101110101111011110100001100111001111000101021211221222121121211111111222211122221221211122112212211122222112112221111111111111111111", "positions_angstrom": [[9.99, 1.163, 5.302], [6.875, 1.504, 10.718], [6.691, 2.848, 13.081], [6.334, 0.602, 7.092], [10.026, 8.349, 9.267], [6.846, 5.49, 12.623], [5.268, 5.251, 12.958], [0.75, 9.21, 11.706], [8.33, 4.993, 7.795], [7.31, 4.896, 9.059], [0.076, 1.66, 9.215], [4.269, 8.884, 9.689], [7.855, 9.568, 10.846], [0.446, 2.662, 10.39], [10.016, 8.405, 7.683], [2.273, 7.023, 6.912], [2.165, 5.665, 6.014], [7.856, 5.56, 11.335], [5.89, 4.426, 8.378], [10.462, 2.546, 6.091], [2.137, 4.033, 8.084], [7.879, 7.685, 5.869], [3.942, 1.026, 10.958], [8.198, 4.75, 6.178], [9.816, 9.944, 7.182], [5.176, 10.099, 6.54], [4.969, 8.501, 6.762], [7.59, 0.715, 6.074], [0.306, 9.566, 13.247], [7.177, 6.313, 9.947], [8.616, 7.689, 7.306], [4.713, 4.515, 11.658], [3.272, 3.851, 11.354], [7.841, 9.411, 12.51], [2.608, 6.528, 8.437], [7.898, 4.129, 10.394], [9.007, 10.452, 5.857], [2.496, 3.48, 12.751], [2.488, 4.962, 10.538], [7.718, 0.416, 9.857], [2.641, 8.81, 9.818], [3.49, 7.952, 6.318], [5.036, 8.188, 12.643], [9.286, 6.06, 11.668], [9.092, 1.071, 9.508], [7.418, 0.393, 13.056], [8.546, 9.016, 5.105], [0.147, 0.693, 13.517], [6.987, 0.029, 8.457], [0.841, 7.789, 6.962], [8.214, 6.169, 5.335], [1.482, 3.083, 5.731], [4.884, 8.206, 11.023], [6.478, 1.466, 12.277], [6.249, 7.796, 6.024], [5.566, 3.624, 6.98], [1.788, 5.26, 9.099], [6.638, 8.406, 12.912], [1.03, 0.316, 9.339], [2.477, 4.132, 6.499], [10.492, 2.224, 7.674], [10.203, 0.151, 16.747], [3.644, 2.527, 10.469], [4.535, 0.019, 9.818], [4.734, 1.902, 18.362], [5.664, 2.043, 7.292], [4.088, 3.887, 6.351], [4.992, 8.235, 8.351], [1.628, 9.883, 10.499], [6.736, 4.058, 5.931], [0.27, 5.542, 9.323], [9.41, 3.754, 5.748], [3.594, 0.404, 20.881], [8.861, 0.424, 18.675], [2.182, 5.661, 21.366], [1.907, 5.546, 15.179], [7.431, 0.314, 17.336], [8.802, 2.162, 22.845], [8.804, 9.158, 22.847], [0.06, 7.239, 17.444], [1.066, 0.412, 21.08], [6.318, 3.913, 21.081], [0.744, 9.162, 22.892], [3.703, 7.58, 18.758], [10.098, 0.411, 22.473], [2.831, 4.017, 16.975], [3.419, 1.653, 14.823], [2.182, 9.161, 21.366], [4.586, 6.71, 13.198], [8.803, 5.663, 22.848], [5.109, 9.718, 15.989], [6.737, 5.683, 17.509], [7.025, 5.06, 15.556], [4.916, 1.056, 12.267], [5.313, 7.136, 17.67], [0.918, 2.858, 15.305], [1.587, 5.74, 17.117], [2.744, 3.561, 14.814], [8.846, 7.406, 20.888], [3.552, 9.159, 22.839], [8.846, 0.406, 20.89], [0.744, 2.162, 22.894], [1.012, 9.113, 17.441], [4.827, 9.392, 18.803], [10.115, 1.502, 15.248], [6.318, 0.414, 21.08], [3.593, 3.908, 20.883], [1.065, 3.911, 21.078], [4.846, 7.411, 22.468], [2.534, 7.57, 17.089], [7.434, 9.162, 21.373], [2.18, 2.162, 21.365], [7.654, 9.134, 19.258], [5.992, 2.161, 22.894], [2.692, 5.719, 19.044], [7.763, 2.168, 19.325], [10.121, 2.184, 18.576], [4.845, 0.41, 22.466], [10.098, 3.91, 22.472], [3.478, 10.243, 15.044], [2.366, 2.118, 19.29], [1.067, 7.41, 21.08], [6.319, 7.413, 21.082], [3.731, 3.652, 18.71], [4.846, 3.911, 22.467], [5.992, 5.661, 22.895], [8.466, 2.641, 15.027], [6.31, 9.131, 17.44], [4.04, 9.156, 13.436], [7.432, 2.162, 21.372], [3.551, 2.159, 22.836], [3.553, 5.662, 22.837], [0.746, 5.66, 22.892], [10.098, 7.41, 22.472], [2.54, 10.412, 16.935], [9.003, 7.574, 18.772], [3.595, 7.407, 20.881], [5.458, 4.531, 18.373], [10.156, 9.305, 18.929], [8.843, 3.91, 20.89], [7.433, 5.662, 21.374], [5.992, 9.163, 22.894], [3.464, 0.482, 18.721], [0.048, 4.795, 18.445], [5.945, 2.483, 15.974], [2.51, 0.434, 11.455], [9.208, 3.679, 18.856], [8.176, 7.937, 9.493], [2.307, 7.176, 14.233], [10.073, 4.328, 10.511], [1.356, 9.057, 14.412], [2.264, 9.12, 19.19], [8.184, 3.9, 17.466], [4.893, 4.333, 14.272], [1.18, 2.044, 12.002], [10.393, 6.972, 10.43], [6.812, 3.408, 14.875], [6.485, 2.036, 17.856], [9.238, 9.017, 13.241], [7.744, 7.573, 17.205], [7.939, 5.756, 19.205]]}, "structure_after_r2SCAN": {"cell_angstrom": [10.5, 10.5, 28.0], "elements": "O O O Si O O Si O O Si Si Si O O Si Si O Si O Si O Si Si Si O O Si O Si O O O Si Si O O Si O O Si O O Si O O O O O O O O O O Si O Si Si O O Si O O O O O O O O Si O O O O Hf Hf O O O O O O O O Hf Hf O O Hf O O O Hf O O O O Hf Hf O O O O Hf O Hf O O O Hf O Hf Hf O O O O O Hf Hf Hf O O O Hf Hf O O Hf O Hf O O O Hf O Hf O O O O Hf O Hf O O O Mo Li Li Li O O O O Li Li Mo Li O O O", "tags": "01101111001111000100001000001101110101111011110100001100111001111000101021211221222121121211111111222211122221221211122112212211122222112112221111111111111111111", "positions_angstrom": [[9.99, 1.163, 5.302], [6.82, 1.536, 10.579], [6.647, 2.986, 12.792], [6.334, 0.602, 7.092], [10.012, 8.372, 9.27], [6.934, 5.588, 12.526], [5.34, 5.386, 12.754], [0.856, 9.173, 11.733], [8.33, 4.993, 7.795], [7.31, 4.896, 9.059], [0.102, 1.66, 9.202], [4.282, 8.93, 9.64], [7.846, 9.607, 10.812], [0.518, 2.67, 10.351], [10.016, 8.405, 7.683], [2.273, 7.023, 6.912], [2.165, 5.665, 6.014], [7.969, 5.609, 11.26], [5.89, 4.426, 8.378], [10.462, 2.546, 6.091], [2.137, 4.033, 8.084], [7.879, 7.685, 5.869], [3.984, 1.058, 10.856], [8.198, 4.75, 6.178], [9.816, 9.944, 7.182], [5.176, 10.099, 6.54], [4.969, 8.501, 6.762], [7.59, 0.715, 6.074], [0.291, 9.581, 13.213], [7.235, 6.341, 9.91], [8.616, 7.689, 7.306], [4.805, 4.677, 11.435], [3.408, 3.897, 11.176], [7.835, 9.519, 12.463], [2.608, 6.528, 8.437], [7.954, 4.154, 10.378], [9.007, 10.452, 5.857], [2.715, 3.436, 12.561], [2.482, 4.97, 10.485], [7.736, 0.437, 9.814], [2.669, 8.812, 9.827], [3.49, 7.952, 6.318], [5.06, 8.294, 12.557], [9.392, 6.064, 11.658], [9.116, 1.106, 9.54], [7.473, 0.538, 12.952], [8.546, 9.016, 5.105], [0.279, 0.73, 13.314], [6.987, 0.029, 8.457], [0.841, 7.789, 6.962], [8.214, 6.169, 5.335], [1.482, 3.083, 5.731], [4.989, 8.325, 10.954], [6.494, 1.547, 12.142], [6.249, 7.796, 6.024], [5.566, 3.624, 6.98], [1.765, 5.27, 9.064], [6.625, 8.556, 12.931], [1.024, 0.294, 9.33], [2.477, 4.132, 6.499], [10.492, 2.224, 7.674], [10.657, 0.45, 16.329], [3.83, 2.564, 10.33], [4.528, 0.059, 9.702], [5.236, 2.09, 17.908], [5.664, 2.043, 7.292], [4.088, 3.887, 6.351], [4.992, 8.235, 8.351], [1.654, 9.891, 10.492], [6.736, 4.058, 5.931], [0.249, 5.555, 9.275], [9.41, 3.754, 5.748], [4.168, 0.626, 20.394], [9.481, 0.645, 18.184], [2.756, 5.882, 20.879], [2.255, 5.713, 14.831], [8.034, 0.575, 16.864], [9.377, 2.384, 22.359], [9.378, 9.38, 22.36], [0.54, 7.382, 16.956], [1.641, 0.633, 20.594], [6.892, 4.134, 20.594], [1.319, 9.384, 22.406], [4.196, 7.842, 18.255], [10.672, 0.632, 21.986], [3.204, 4.19, 16.64], [4.022, 2.038, 14.704], [2.757, 9.382, 20.879], [4.615, 6.807, 13.034], [9.378, 5.884, 22.361], [5.855, 10.069, 15.484], [7.227, 5.949, 17.05], [7.335, 5.391, 15.118], [4.948, 1.0, 12.216], [5.845, 7.423, 17.19], [1.237, 2.957, 14.956], [2.046, 5.948, 16.763], [3.048, 3.769, 14.555], [9.42, 7.627, 20.402], [4.127, 9.38, 22.352], [9.42, 0.628, 20.403], [1.318, 2.383, 22.407], [1.418, 9.265, 16.628], [5.368, 9.651, 18.281], [10.304, 1.787, 14.898], [6.893, 0.635, 20.594], [4.167, 4.13, 20.396], [1.639, 4.132, 20.591], [5.42, 7.632, 21.981], [3.035, 7.752, 16.579], [8.008, 9.384, 20.887], [2.755, 2.384, 20.879], [8.218, 9.367, 18.782], [6.566, 2.383, 22.407], [3.221, 5.976, 18.616], [8.315, 2.422, 18.836], [10.661, 2.441, 18.042], [5.42, 0.632, 21.979], [10.672, 4.132, 21.985], [4.204, 10.648, 14.726], [2.88, 2.316, 18.822], [1.642, 7.632, 20.593], [6.893, 7.634, 20.596], [4.271, 3.839, 18.258], [5.42, 4.132, 21.98], [6.567, 5.882, 22.408], [8.812, 3.062, 14.358], [6.907, 9.364, 17.008], [3.976, 9.174, 13.362], [8.007, 2.384, 20.886], [4.125, 2.381, 22.35], [4.127, 5.884, 22.351], [1.32, 5.881, 22.406], [10.672, 7.632, 21.985], [3.081, 10.521, 16.406], [9.558, 7.775, 18.289], [4.169, 7.628, 20.394], [5.948, 4.785, 17.889], [10.712, 9.482, 18.308], [9.417, 4.131, 20.403], [8.007, 5.883, 20.888], [6.567, 9.385, 22.407], [3.93, 0.67, 18.253], [0.555, 5.054, 18.12], [6.517, 2.769, 15.679], [2.551, 0.498, 11.377], [9.709, 3.904, 18.359], [8.159, 7.969, 9.395], [2.773, 7.402, 14.097], [10.13, 4.314, 10.475], [1.126, 9.017, 14.505], [2.835, 9.344, 18.731], [8.773, 4.194, 16.917], [5.071, 4.528, 14.096], [1.311, 2.089, 11.921], [10.446, 6.99, 10.4], [7.134, 3.726, 14.455], [7.004, 2.176, 17.44], [9.217, 9.104, 13.181], [8.299, 7.808, 16.736], [8.444, 5.966, 18.74]]}, "run_times": ["melt and quench of 2 cells with the learned potential PET-MAD, 64 runs (161 atoms): 2,026 to 5,312 s each on 4 vCPUs (AMD EPYC, Intel Xeon).", "r²SCAN relaxation, 128 runs (161 atoms): 101 to 1,311 s each on 16 vCPUs (AMD EPYC, Intel Xeon).", "HSE06 single point, 4 runs (161 atoms): 416 to 1,036 s each on 16 vCPUs (AMD EPYC, Intel Xeon)."]}